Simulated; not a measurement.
{"formula": "TiB", "space_group": "Pnma", "property": "relaxed structure and formation energy", "method": {"name": "r²SCAN", "program": "dft", "known_error": "On alloys and other crystals with few anions or none in our tests, it missed measured formation enthalpies by 0.05 eV per atom and volumes by 1.5% on average."}, "notes": ["A learned potential took the relaxation's first steps, and DFT finished it. No distortion of lower symmetry was looked for, except any that an order of spins or orbitals brings, so the crystal may be unstable against one.", "The hull is built from a list of measured and predicted phases of these elements, in the same method. Most of those were relaxed by a learned potential and then loosely by DFT, which in a few left the potential's cell as it was.", "In our tests the cohesive energies of 22 transition metals missed by 0.4 eV per atom on average, and a compound carries its elements' errors in proportion.", "The states at the Fermi level are averaged over about 0.1 eV."], "structure": {"cell": {"a": 6.102, "b": 3.048, "c": 4.558}, "sites": [["Ti", "4c", 0.1776, 0.25, 0.1226], ["B", "4c", 0.03, 0.25, 0.5995]], "relaxed_in": "r²SCAN", "before_relaxation": {"source": "a measured one from the Crystallography Open Database", "space_group": "Pnma", "cell": {"a": 6.12, "b": 3.06, "c": 4.56}, "sites": [["Ti", "4c", 0.177, 0.25, 0.123], ["B", "4c", 0.029, 0.25, 0.603]]}}, "values": {"formation_energy_eV_per_atom": -0.893, "energy_above_hull_meV_per_atom": 0, "cohesive_energy_eV_per_atom": 6.33, "band_gap_eV": 0.0, "states_at_fermi_level_per_eV_per_atom": 0.45, "unenhanced_sommerfeld_coefficient_mJ_per_K2_per_mol_of_atoms": 1.07, "density_g_per_cm3": 4.6, "volume_Å3_per_atom": 10.59, "magnetic_order": "none", "dimensions_of_bonding": 3, "is_polar": false, "nearest_neighbours_Å": {"B–B": 1.81, "Ti–B": 2.35}, "neighbours": {"Ti": "7 B (5 at 2.35, 1 at 2.38 and 1 at 2.55 Å) and 10 Ti (6 at 2.88, 2 at 3.05 and 2 at 3.26 Å)", "B": "2 B at 1.81 Å (115° apart) and 7 Ti (5 at 2.35, 1 at 2.38 and 1 at 2.55 Å)"}, "lowest_mixture_of_other_formulas": [{"formula": "Ti5B6", "space_group": "Cmmm", "share_of_atoms": 0.917, "formation_energy_eV_per_atom": -0.953, "structure_is_from": "Alexandria"}, {"formula": "Ti", "share_of_atoms": 0.083}], "energy_above_that_mixture_meV_per_atom": -19}, "measured": ["Measured at an unlisted temperature: a = 6.120 Å, b = 3.060 Å and c = 4.560 Å (Wyckoff, Crystal Structures, volume 1, 1963; COD 9008946). The relaxed volume is 0.7% smaller. In the measured cell, the relaxed fractional coordinates put every atom within 0.02 Å of its measured place.", "Measured: Sommerfeld coefficient 1.48 mJ/(K²·mol of atoms).", "Measured: band gap 0 eV (a metal, no gap).", "Measured: cohesive energy 279 kcal/mol (298 K).", "Measured: cohesive energy 279 kcal/mol, or 6.05 eV per atom (298 K).", "Measured: density 4.5 g/cm³.", "Measured: density 4.57 g/cm³.", "Measured: formation enthalpy -160 kJ/mol, or -0.829 eV/atom (298 K).", "Measured: formation enthalpy -38.3 kcal/mol (298 K, high-temperature equilibrium).", "Measured: volume 10.67 Å³/atom (diffraction)."], "notes_on_the_results": {"notes": ["The formation energy is relative to ω-Ti (lower in r²SCAN than its usual form) and α-rhombohedral B.", "Learned potentials relaxed some other structures of this formula and put them higher, and DFT didn't calculate them. The nearest is in space group F-43m, and is estimated to lie about 1585 meV per atom higher.", "The relaxed crystal is itself among the listed phases, one from the Materials Project, and the Materials Project or the COD lists a sample in its space group.", "No lower state came from starting with parallel spins."]}, "run_times": {"relaxation_and_ground_state": ["r²SCAN single point, 5 runs (8 atoms): from 6 s (360 k-points, light settings) to 19 s (360 k-points, spin-polarised, light settings) on 4 vCPUs (AMD EPYC), summing to 58 s.", "r²SCAN relaxation (8 atoms, 432 k-points, 5 steps): 25 s on 16 vCPUs (AMD EPYC).", "r²SCAN single point with band energies (8 atoms, 500 k-points, bands at 420 k-points): 5 s on 16 vCPUs (AMD EPYC).", "Together these used 12 vCPU-minutes."]}}